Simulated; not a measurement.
{"formula": "NiCr2Se4", "space_group": "C2/m", "property": "effective masses", "method": {"name": "r²SCAN without spin–orbit coupling or phonons, as the bare bands' conductivity masses, averaged over each edge's carriers at 300 K", "program": "The DFT code and BoltzTraP2 26.3.1", "known_error": "We have no test on magnets, whose masses depend strongly on the functional."}, "notes": ["A carrier's mass is the harmonic mean over directions.", "The distance to the next band is the least at one k-point, among the states within 0.1 eV of the edge.", "The moments are held in their order, which a real crystal may have lost at 300 K. Another order, even of nearly the same energy, can halve or double a heavy mass.", "The remaining notes are on the crystal's structure and ground state.", "r²SCAN's large moments can open a gap in a chalcogenide or pnictide of Fe, Co or Ni that is really a metal, as FeSe is, though a real gap may also be over twice as wide.", "r²SCAN can choose the wrong magnetic order, or give one to a crystal that really has none."], "caution": "Some of these results are doubtful; see the notes after them.", "structure": {"cell": {"a": 13.06, "b": 3.639, "c": 6.237, "beta": 117.44}, "sites": [["Ni", "2a", 0, 0, 0], ["Cr", "4i", 0.2597, 0, 0.2793], ["Se", "4i", 0.1196, 0, 0.4489], ["Se", "4i", 0.3672, 0, 0.0248]], "relaxed_in": "r²SCAN", "starting_structure": "a calculated one from the Materials Project"}, "values": {"electron_mass_mₑ": 1.2, "electron_masses_by_direction_mₑ": {"along b": 0.92, "at 11° from a": 0.93, "at 11° from the normal to the ab plane": 2.7}, "electron_density_of_states_mass_mₑ": 1.7, "effective_density_of_conduction_states_at_300_K_per_cm3": 5.4e+19, "distance_to_the_next_conduction_band_of_its_spin_eV": 0.2, "hole_mass_mₑ": 0.82, "hole_masses_by_direction_mₑ": {"along b": 0.59, "normal to the ab plane": 0.63, "along a": 2.5}, "hole_density_of_states_mass_mₑ": 1.1, "effective_density_of_valence_states_at_300_K_per_cm3": 3e+19, "distance_to_the_next_valence_band_of_its_spin_eV": 0.03}, "ground_state": {"method": "r²SCAN", "program": "dft", "energy_above_hull_meV_per_atom": 4, "magnetic_order": "antiferromagnetic"}, "notes_on_the_results": {"notes": ["HSE06 puts a band edge in another valley, so the masses may differ from these.", "The gap of these bands, 0.25 eV, is well under HSE06's, 0.99, but HSE06 can overstate the gaps of such compounds, so either may be the nearer.", "The real crystal may be a metal, without these band edges.", "The magnetic cell is twice as large as the crystal's primitive cell. That folds the bands, so the next band can be the same one, brought from another wavevector."]}, "run_times": {"this_property": ["r²SCAN single point with band energies, 5 runs (14 atoms, 384 k-points, spin-polarised): from 34 s (bands at 69 k-points) to 91 s (bands at 320 k-points) on 16 vCPUs (AMD EPYC), summing to 5.0 min.", "BoltzTraP2, band interpolation and Boltzmann transport (14 atoms, 10 bands, 594 irreducible k-points): 11 s on 4 vCPUs (AMD EPYC).", "Together these used 80 vCPU-minutes."]}}